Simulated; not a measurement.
{"formula": "BSb", "space_group": "F-43m", "property": "relaxed structure and ground state", "method": {"name": "RPBE", "program": "dft", "in_general": "The crystal is relaxed with density functional theory in a plane-wave PAW code, using RPBE, a GGA functional, with spin. DFT starts from a learned potential's guess (PET-MAD or PET-OMat) where that lies near the starting structure, and from the starting structure too where the guess goes far. A few collinear magnetic orders are tried wherever a moment survives, and the relaxation keeps the starting symmetry unless such an order lowers it. All this is at 0 K, for perfectly ordered crystals, without zero-point energy, spin–orbit coupling, a Hubbard U or long-range dispersion forces."}, "values": {"volume_Å3_per_atom": 18.71, "density_g_per_cm3": 5.88, "formation_energy_eV_per_atom": 0.354, "band_gap_eV": 0.81, "least_direct_gap_eV": 2.31, "magnetic_order": "none"}, "structure": {"cell": {"a": 5.309}, "sites": [["B", "4a", 0, 0, 0], ["Sb", "4c", 0.25, 0.25, 0.25]], "relaxed_in": "RPBE", "starting_structure": "a calculated one from the Materials Project", "before_relaxation": {"space_group": "F-43m", "cell": {"a": 5.282}, "sites": [["B", "4a", 0, 0, 0], ["Sb", "4c", 0.25, 0.25, 0.25]]}}, "notes_on_the_results": {"notes": ["Relaxed BSb: space group F-43m, 2 atoms in the primitive cell, 18.71 Å³ per atom, 5.88 g/cm³", "Neighbours: B has 4 Sb at 2.30 Å. Sb has 4 B at 2.30 Å [SbB₄ tetrahedron]. The shortest Sb–Sb distance is 3.75 Å.", "Formation energy: 0.354 eV per atom, from α-rhombohedral B (space group R-3m) and rhombohedral Sb (space group R-3m).", "Magnetism: no moments survive from a start with parallel spins.", "Band gap (RPBE): 0.81 eV, indirect, from Γ to X. The least direct gap is 2.31 eV, at Γ."]}, "run_times": {"this_calculation": ["The learned potential PET-MAD, first guess at the structure, which DFT may not use (2 atoms): 13 s on 4 vCPUs (AMD EPYC).", "RPBE single point, 2 runs (2 atoms): 5 s (1,024 k-points) and 8 s (6×6×6 k-mesh, spin-polarised) on 4 vCPUs (Intel Xeon).", "RPBE relaxation (2 atoms, 8×8×8 k-mesh, 5 steps): 9 s on 4 vCPUs (Intel Xeon).", "RPBE single point with band energies, 2 runs (2 atoms, 8×8×8 k-mesh): 7 s (bands at 6 k-points) and 9 s (bands at 108 k-points) on 4 vCPUs (Intel Xeon).", "Together these used 3.4 vCPU-minutes."]}}